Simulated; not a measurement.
{"formula": "Y2WO4(TeO3)2", "space_group": "C2/c", "property": "refractive index and optical absorption", "method": {"name": "r²SCAN by independent particles, moved to HSE06's gap, without excitons, local fields, phonons or spin–orbit coupling", "program": "dft", "known_error": "In our tests on 54 crystals with direct gaps over 1.2 eV, it missed the refractive index measured below the gap by 3% on average, while Abbe numbers were about a quarter too high, and absorption near the edge was often only half the measured."}, "notes": ["If p, d or f levels of W and Te form a band edge, spin–orbit coupling mixes them, which can brighten a weak or forbidden transition, though not one that parity forbids, and can shrink the spread between polarisations.", "The onsets share the error of HSE06's gap. In our tests on 35 oxides of early transition metals to which it gave over 4 eV, HSE06's gap was always wider than the measured one, mostly an edge of absorption, by 1.0 eV on average.", "Coordinates of k are in the reciprocal axes of the conventional cell.", "The remaining notes are on the crystal's structure and ground state.", "In a wide-gap oxide of Ti, V, Nb, Ta, Mo or W, the gap in r²SCAN is typically 0 to 15% below the measured edge of absorption, by our tests."], "values": {"refractive_index_at_long_wavelengths": 2.12, "electronic_permittivity": 4.48, "refractive_index_at_589_nm": 2.17, "refractive_index_at_589_nm_by_polarisation": {"along b": 2.14, "at 3° from a": 2.16, "nearly perpendicular to the ab plane": 2.22}, "birefringence_at_long_wavelengths": 0.072, "birefringence_at_589_nm": 0.078, "abbe_number": 28, "onset_of_direct_absorption_at_1_per_μm_eV": 4.66, "onset_above_band_gap_eV": 0.1, "onset_of_direct_absorption_at_10_per_μm_eV": 4.75, "direct_absorption_at_589_nm_per_μm": 0, "efficiency_of_an_ideal_solar_cell_0.5_μm_thick_by_direct_absorption_percent": 0.0}, "structure": {"cell": {"a": 12.526, "b": 5.43, "c": 11.728, "beta": 90.89}, "sites": [["Y", "8f", 0.0948, 0.2386, 0.4462], ["W", "4e", 0, 0.7068, 0.25], ["Te", "8f", 0.1947, 0.2502, 0.1438], ["O", "8f", 0.0127, 0.4084, 0.6031], ["O", "8f", 0.0793, 0.1098, 0.0608], ["O", "8f", 0.1056, 0.0788, 0.7834], ["O", "8f", 0.1248, 0.4099, 0.2664], ["O", "8f", 0.2226, 0.4682, 0.5497]], "relaxed_in": "r²SCAN", "starting_structure": "a guess, made by putting other elements into another crystal's structure, and relaxing or resizing it with learned potentials"}, "ground_state": {"method": "r²SCAN", "program": "dft", "energy_above_hull_meV_per_atom": 0, "magnetic_order": "none"}, "notes_on_the_results": {"notes": ["Every transition is moved up by 0.94 eV, which makes the least direct gap 4.58 eV, as in HSE06. That is also its band gap, to within 0.02 eV.", "The transition across r²SCAN's least direct gap, at the zone-boundary point k = (1, 0, 0), is forbidden or nearly so: its Kane energy 2|p|²/m is under 0.01 eV. The first transition at that point whose mean Kane energy is 1 eV or more lies 0.92 eV higher.", "Some polarisation reaches 1 per μm at 4.62 eV, and at 4.73 eV all of them do, a spread of 0.11 eV. The first polarisation lies along a and the last along b, 90° apart.", "Up to 12 eV, the mean ε₂, smoothed by 0.1 eV, has a peak of 5.6 at 7.3 eV."]}, "run_times": {"this_property": ["HSE06 single point with band energies (30 atoms, 24 k-points, bands at 7 k-points): 44 s on 16 vCPUs (AMD EPYC).", "r²SCAN single point with independent-particle optics (30 atoms, 50 k-points, 245 bands, k·p interpolation between the k-points): 48 s on 16 vCPUs (AMD EPYC).", "r²SCAN single point with independent-particle optics (30 atoms, 50 k-points, 1 k-point for the optics, 81 empty bands): 14 s on 16 vCPUs (AMD EPYC).", "Together these used 28 vCPU-minutes."]}}